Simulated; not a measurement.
{"material": "amorphous Si₆₃Al₂₂La₁₅ oxynitride with 24% N", "family": "silicate glasses and oxynitrides", "design": {"base": "Si", "second": "Al", "second_percent": 22, "third": "La", "third_percent": 15, "fourth": null, "fourth_percent": 0, "nitrogen": 24}, "nominal_atomic_percent": {"Al": 8.4, "La": 5.72, "N": 14.84, "O": 47.0, "Si": 24.04}, "method": "One cell of this glass, which learned potentials quenched from the melt and DFT then relaxed. One cell's values scatter about the glass's. Springs kept the hot anions from pairing. So fast a quench leaves more disorder than a real glass has, and the composition may really crystallise or unmix. VASP then calculated the cells in r²SCAN+rVV10 at one k-point, without spin. A cell counts as relaxed if no force is over 0.15 eV/Å. A learned potential proposes how the ions follow a strain or a field, and directions in which it slides are pinned. That can leave one cell's modulus a fifth too high. The moduli are Voigt's averages, an upper bound. Neighbours are counted within 1.32 times the cation's usual distance to its three nearest anions, and their means are over the cations. The mean bond length averages each kind of bond's median. The formation energy is from the elements' crystals and molecules, whose runs had their own cutoff and k-meshes, with no correction. The electrons' responses are plain r²SCAN's. The spectrum is of independent electrons on a finer mesh, with the empty bands raised by HSE06's shift. Tauc's line is fitted where α is 30,000 to 200,000 per cm, and no gap is given where it ends well below the cells' lowest transitions. The index is at 633 nm, from ε∞ in a finite field, with that spectrum's dispersion.", "check_against_measurements": {"summary": "Against measurements on dense films and bulk glasses of oxides and oxynitrides, this method's mean error, and its root-mean-square error in a change, were: density 1% low and 5% (45 cases); Young's modulus 18% low and 21% (29 cases); index 1% high and 3% (34 cases); dielectric constant κ 3% low and 37% (76 cases); Tauc gap 13% low and 23% (31 cases, and 1 with no value). Over amorphous materials of all sorts, they were 1% high and 2% for 50 bond lengths, and 1% high and 13% for 53 coordination numbers. No formation energy or thermal conductivity was compared.", "properties": {"density": {"bar": "met", "least_change_taken_as_resolved": "12%"}, "Young's modulus": {"bar": "missed, with an error in a change of 21% (23% among films), against a bar of 11% and 64% for predicting no change", "least_change_taken_as_resolved": "26%"}, "refractive index": {"bar": "missed, with an error in a change of 4.1% among films, against a bar of 3.5% and 19% for predicting no change", "least_change_taken_as_resolved": "7%"}, "dielectric constant κ": {"bar": "missed, with an error in a change of 37% (45% among films), against a bar of 15% and 90% for predicting no change", "least_change_taken_as_resolved": "45%"}, "Tauc gap": {"bar": "missed, with an error in a change of 23%, against a bar of 9% and 39% for predicting no change", "least_change_taken_as_resolved": "26%"}, "mean bond length": {"bar": "missed, with an error in a change of 2.7% among films, against a bar of 2% and 22% for predicting no change", "least_change_taken_as_resolved": "4%"}, "mean coordination number": {"bar": "missed, with an error in a change of 13% (15% among films), against a bar of 10% and 69% for predicting no change", "least_change_taken_as_resolved": "17%"}}}, "atoms_in_the_cell": {"Al": 8, "La": 5, "N": 15, "O": 45, "Si": 24}, "density_g_per_cm3": 3.207, "youngs_modulus_gpa": 94.58, "mean_coordination": 4.378, "mean_bond_length_angstrom": 1.872, "formation_energy_ev_per_atom": -2.593, "bulk_modulus_gpa": 76.184, "shear_modulus_gpa": 36.571, "failures": [], "structure_from_the_learned_potential": {"cubic_cell_side_angstrom": 10.94, "positions_angstrom": {"Al": [[8.062, 5.935, 7.34], [8.255, 0.826, 7.613], [3.415, 6.937, 1.765], [8.988, 10.291, 4.93], [0.181, 2.256, 1.744], [9.726, 3.843, 8.359], [2.308, 10.616, 8.08], [7.873, 1.492, 4.189]], "La": [[2.018, 4.64, 10.636], [5.221, 1.53, 10.759], [6.576, 4.631, 4.059], [4.781, 3.881, 7.735], [6.685, 9.236, 1.614]], "N": [[2.98, 2.219, 4.379], [1.652, 3.421, 2.122], [4.966, 3.985, 5.474], [8.576, 8.733, 5.753], [9.924, 1.758, 3.155], [1.319, 0.851, 2.345], [8.708, 4.538, 9.788], [10.813, 10.481, 4.734], [10.558, 4.817, 3.398], [4.019, 1.596, 1.893], [2.272, 9.824, 6.467], [10.026, 2.724, 0.315], [8.704, 9.034, 0.248], [2.6, 9.834, 9.721], [5.948, 1.825, 4.049]], "O": [[9.164, 4.661, 6.99], [10.935, 5.276, 0.295], [3.904, 5.635, 0.599], [4.509, 1.52, 6.417], [10.284, 10.019, 2.202], [1.278, 8.057, 5.116], [4.503, 8.01, 8.98], [2.341, 3.296, 6.837], [1.356, 1.1, 7.998], [8.704, 5.057, 1.575], [2.046, 4.724, 4.584], [8.638, 10.02, 8.349], [0.301, 2.909, 5.222], [4.966, 10.278, 3.366], [7.169, 6.407, 5.873], [2.98, 7.186, 7.028], [10.744, 9.181, 7.142], [8.471, 0.801, 5.892], [9.214, 2.06, 8.54], [7.997, 0.713, 10.289], [0.42, 8.691, 0.146], [10.291, 0.193, 10.116], [5.376, 9.976, 10.574], [5.651, 10.067, 5.997], [2.04, 7.236, 9.663], [3.994, 8.303, 4.864], [0.523, 3.596, 8.697], [5.231, 7.013, 2.053], [6.386, 0.602, 1.609], [6.481, 8.339, 4.143], [2.95, 8.371, 0.961], [6.114, 3.474, 9.893], [7.929, 10.72, 3.626], [4.302, 10.664, 8.226], [8.366, 6.638, 3.682], [10.106, 7.376, 2.038], [8.461, 3.234, 4.526], [2.014, 6.166, 2.433], [6.543, 0.92, 7.876], [6.519, 5.933, 10.855], [6.682, 5.374, 8.282], [5.807, 4.349, 1.95], [8.836, 7.347, 8.052], [2.978, 2.744, 9.296], [3.548, 5.436, 8.803]], "Si": [[1.749, 2.621, 8.224], [2.719, 8.28, 5.877], [10.937, 0.24, 3.186], [1.37, 4.851, 3.1], [1.946, 8.586, 10.662], [5.316, 0.296, 7.054], [7.043, 4.815, 9.773], [0.714, 9.493, 5.782], [8.895, 10.227, 10.064], [4.613, 2.431, 4.993], [9.436, 1.601, 10.166], [2.571, 1.972, 2.687], [5.243, 9.297, 4.628], [10.133, 8.771, 1.184], [1.908, 3.26, 5.267], [5.46, 5.637, 1.104], [4.269, 9.525, 9.524], [9.205, 8.696, 7.328], [3.281, 6.98, 8.601], [5.283, 0.912, 2.768], [9.577, 4.439, 0.284], [9.523, 6.0, 2.655], [10.058, 3.222, 4.12], [7.724, 7.565, 4.911]]}}, "structure_relaxed_by_dft": {"cubic_cell_side_angstrom": 10.92, "positions_angstrom": {"Al": [[8.049, 5.923, 7.33], [8.252, 0.841, 7.591], [3.404, 6.939, 1.782], [8.973, 10.283, 4.921], [0.167, 2.262, 1.755], [9.72, 3.842, 8.347], [2.312, 10.588, 8.061], [7.859, 1.501, 4.161]], "La": [[2.007, 4.623, 10.624], [5.221, 1.508, 10.707], [6.548, 4.651, 4.032], [4.775, 3.867, 7.719], [6.707, 9.236, 1.627]], "N": [[2.973, 2.213, 4.364], [1.642, 3.418, 2.122], [4.965, 3.981, 5.466], [8.569, 8.722, 5.748], [9.892, 1.755, 3.166], [1.309, 0.856, 2.335], [8.69, 4.541, 9.769], [10.799, 10.462, 4.725], [10.532, 4.808, 3.397], [4.006, 1.583, 1.874], [2.289, 9.792, 6.446], [9.991, 2.728, 0.335], [8.687, 9.004, 0.234], [2.613, 9.816, 9.704], [5.936, 1.818, 4.034]], "O": [[9.159, 4.655, 6.973], [10.91, 5.279, 0.313], [3.883, 5.64, 0.608], [4.492, 1.522, 6.4], [10.248, 9.999, 2.191], [1.269, 8.033, 5.093], [4.501, 7.984, 8.941], [2.345, 3.284, 6.831], [1.348, 1.084, 7.974], [8.67, 5.057, 1.58], [2.035, 4.712, 4.579], [8.621, 10.01, 8.329], [0.296, 2.901, 5.221], [4.948, 10.255, 3.358], [7.148, 6.406, 5.874], [2.96, 7.136, 7.006], [10.734, 9.171, 7.139], [8.461, 0.816, 5.871], [9.199, 2.065, 8.532], [7.971, 0.71, 10.276], [0.42, 8.684, 0.137], [10.273, 0.195, 10.104], [5.4, 9.929, 10.547], [5.631, 10.044, 5.988], [2.036, 7.225, 9.646], [3.992, 8.253, 4.842], [0.533, 3.584, 8.696], [5.227, 6.994, 2.07], [6.373, 0.604, 1.594], [6.476, 8.324, 4.132], [2.947, 8.369, 0.97], [6.098, 3.467, 9.879], [7.912, 10.697, 3.612], [4.312, 10.655, 8.221], [8.349, 6.634, 3.68], [10.079, 7.367, 2.037], [8.427, 3.248, 4.52], [2.001, 6.171, 2.441], [6.54, 0.943, 7.853], [6.502, 5.933, 10.832], [6.662, 5.357, 8.257], [5.785, 4.326, 1.933], [8.825, 7.33, 8.051], [2.989, 2.713, 9.291], [3.544, 5.407, 8.809]], "Si": [[1.753, 2.601, 8.216], [2.712, 8.24, 5.858], [10.914, 0.233, 3.175], [1.361, 4.848, 3.093], [1.948, 8.579, 10.643], [5.311, 0.307, 7.038], [7.028, 4.809, 9.753], [0.726, 9.477, 5.77], [8.877, 10.205, 10.042], [4.605, 2.433, 4.972], [9.414, 1.606, 10.16], [2.567, 1.968, 2.668], [5.227, 9.27, 4.617], [10.111, 8.752, 1.17], [1.906, 3.244, 5.259], [5.443, 5.63, 1.1], [4.276, 9.496, 9.502], [9.199, 8.677, 7.322], [3.271, 6.95, 8.58], [5.266, 0.91, 2.754], [9.549, 4.444, 0.288], [9.506, 5.99, 2.655], [10.028, 3.224, 4.123], [7.714, 7.558, 4.912]]}}, "run_times": ["melt and quench on the learned potential PET-MAD-S 1.6 (with VASP's single points, to correct its pressure), 6 runs (97 to 102 atoms): 5,302 to 5,959 s each on 4 vCPUs (AMD EPYC).", "r²SCAN+rVV10 relaxation in VASP, 6 runs (97 to 102 atoms): 241 to 548 s each on 16 vCPUs (AMD EPYC, Intel Xeon).", "r²SCAN response to a field in VASP, 4 runs (97 to 102 atoms): 1,457 to 2,868 s each on 16 vCPUs (AMD EPYC).", "r²SCAN+rVV10 force constants in VASP, 4 runs (97 to 102 atoms): 577 to 710 s each on 16 vCPUs (AMD EPYC).", "r²SCAN+rVV10 elastic constants in VASP, 6 runs (97 to 102 atoms): 723 to 1,202 s each on 16 vCPUs (AMD EPYC, Intel Xeon).", "HSE06 levels in VASP, 4 runs (97 to 102 atoms): 126 to 222 s each on 16 vCPUs (AMD EPYC, Intel Xeon).", "r²SCAN optical spectrum in VASP, 4 runs (97 to 102 atoms): 635 to 982 s each on 16 vCPUs (AMD EPYC)."]}